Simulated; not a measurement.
{"material": "amorphous Si₈₉P₁₁ oxide", "family": "silicate glasses and oxynitrides", "design": {"base": "Si", "second": "P", "second_percent": 11, "third": null, "third_percent": 0, "fourth": null, "fourth_percent": 0, "nitrogen": 0}, "nominal_atomic_percent": {"O": 67.27, "P": 3.6, "Si": 29.13}, "method": "One cell of this glass, which learned potentials quenched from the melt and DFT then relaxed. One cell's values scatter about the glass's. Springs kept the hot anions from pairing. So fast a quench leaves more disorder than a real glass has, and the composition may really crystallise or unmix. VASP then calculated the cells in r²SCAN+rVV10 at one k-point, without spin. A cell counts as relaxed if no force is over 0.15 eV/Å. A learned potential proposes how the ions follow a strain or a field, and directions in which it slides are pinned. That can leave one cell's modulus a fifth too high. The moduli are Voigt's averages, an upper bound. Neighbours are counted within 1.32 times the cation's usual distance to its three nearest anions, and their means are over the cations. The mean bond length averages each kind of bond's median. The formation energy is from the elements' crystals and molecules, whose runs had their own cutoff and k-meshes, with no correction. The electrons' responses are plain r²SCAN's. The spectrum is of independent electrons on a finer mesh, with the empty bands raised by HSE06's shift. Tauc's line is fitted where α is 30,000 to 200,000 per cm, and no gap is given where it ends well below the cells' lowest transitions. The index is at 633 nm, from ε∞ in a finite field, with that spectrum's dispersion.", "check_against_measurements": {"summary": "Against measurements on dense films and bulk glasses of oxides and oxynitrides, this method's mean error, and its root-mean-square error in a change, were: density 1% low and 5% (45 cases); Young's modulus 18% low and 21% (29 cases); index 1% high and 3% (34 cases); dielectric constant κ 3% low and 37% (76 cases); Tauc gap 13% low and 23% (31 cases, and 1 with no value). Over amorphous materials of all sorts, they were 1% high and 2% for 50 bond lengths, and 1% high and 13% for 53 coordination numbers. No formation energy or thermal conductivity was compared.", "properties": {"density": {"bar": "met", "least_change_taken_as_resolved": "12%"}, "Young's modulus": {"bar": "missed, with an error in a change of 21% (23% among films), against a bar of 11% and 64% for predicting no change", "least_change_taken_as_resolved": "26%"}, "refractive index": {"bar": "missed, with an error in a change of 4.1% among films, against a bar of 3.5% and 19% for predicting no change", "least_change_taken_as_resolved": "7%"}, "dielectric constant κ": {"bar": "missed, with an error in a change of 37% (45% among films), against a bar of 15% and 90% for predicting no change", "least_change_taken_as_resolved": "57%"}, "Tauc gap": {"bar": "missed, with an error in a change of 23%, against a bar of 9% and 39% for predicting no change", "least_change_taken_as_resolved": "26%"}, "mean bond length": {"bar": "missed, with an error in a change of 2.7% among films, against a bar of 2% and 22% for predicting no change", "least_change_taken_as_resolved": "4%"}, "mean coordination number": {"bar": "missed, with an error in a change of 13% (15% among films), against a bar of 10% and 69% for predicting no change", "least_change_taken_as_resolved": "17%"}}}, "atoms_in_the_cell": {"O": 68, "P": 4, "Si": 29}, "density_g_per_cm3": 2.215, "youngs_modulus_gpa": 59.799, "mean_coordination": 3.97, "mean_bond_length_angstrom": 1.611, "formation_energy_ev_per_atom": -2.861, "static_dielectric_constant": 3.734, "refractive_index": 1.462, "tauc_gap_ev": 6.451, "bulk_modulus_gpa": 38.127, "shear_modulus_gpa": 24.14, "electronic_dielectric_constant": 2.115, "hse06_gap_between_levels_at_gamma_ev": 6.083, "failures": [], "structure_from_the_learned_potential": {"cubic_cell_side_angstrom": 11.522, "positions_angstrom": {"O": [[0.508, 8.661, 4.089], [4.478, 2.301, 0.96], [10.658, 2.711, 1.27], [9.033, 5.52, 10.661], [5.756, 0.521, 2.414], [4.347, 5.948, 8.917], [6.601, 9.075, 11.23], [1.964, 4.71, 9.716], [6.199, 8.585, 7.695], [3.13, 0.311, 1.909], [8.454, 7.899, 9.784], [5.474, 3.924, 7.69], [6.813, 2.249, 6.149], [8.349, 0.387, 1.658], [5.017, 11.478, 11.492], [6.81, 5.194, 0.408], [4.659, 9.111, 1.482], [8.346, 7.391, 0.811], [1.039, 10.352, 2.293], [4.439, 2.885, 5.438], [4.096, 9.086, 10.38], [4.564, 4.387, 10.911], [5.007, 6.977, 11.494], [1.735, 9.492, 11.296], [1.447, 2.609, 8.208], [7.001, 5.755, 8.982], [10.882, 1.109, 7.664], [7.214, 2.706, 2.313], [2.587, 4.474, 6.344], [11.252, 3.421, 4.383], [9.405, 6.211, 8.035], [0.945, 1.258, 3.205], [0.156, 5.25, 7.085], [9.734, 5.438, 5.493], [10.133, 0.806, 11.183], [4.965, 7.329, 3.308], [1.547, 9.298, 6.374], [6.346, 11.203, 6.32], [4.117, 5.216, 4.393], [5.853, 6.286, 6.704], [8.696, 2.059, 8.58], [10.888, 7.698, 6.366], [2.437, 7.232, 10.347], [3.179, 9.452, 3.746], [2.933, 2.4, 10.367], [7.546, 0.415, 10.706], [0.882, 0.913, 0.626], [2.166, 6.597, 7.889], [8.787, 4.949, 1.9], [8.65, 3.571, 4.163], [1.14, 1.691, 5.763], [2.225, 9.202, 8.826], [5.764, 11.126, 8.968], [9.775, 3.005, 6.496], [7.625, 0.7, 4.145], [4.68, 1.357, 7.456], [2.297, 3.311, 3.992], [7.137, 7.953, 5.29], [4.566, 5.204, 1.832], [9.025, 9.919, 11.522], [8.85, 0.672, 6.42], [2.388, 7.858, 2.217], [1.599, 6.763, 5.422], [1.694, 0.022, 7.739], [5.558, 2.05, 10.092], [0.275, 2.635, 10.512], [3.937, 10.349, 7.146], [6.623, 5.116, 3.423]], "P": [[9.48, 1.747, 7.394], [6.433, 7.726, 6.539], [2.545, 8.819, 10.299], [11.192, 1.842, 0.229]], "Si": [[5.191, 11.326, 7.473], [8.147, 8.59, 11.229], [3.35, 3.966, 5.006], [8.77, 0.008, 0.139], [0.738, 8.14, 5.591], [5.236, 5.45, 0.393], [7.257, 1.104, 2.623], [1.64, 3.109, 9.724], [1.522, 0.336, 2.011], [10.388, 6.194, 6.765], [2.373, 10.11, 7.488], [6.0, 0.489, 10.292], [8.312, 5.767, 0.59], [4.572, 0.724, 1.343], [7.373, 0.789, 5.721], [8.489, 6.329, 9.35], [3.894, 8.383, 2.709], [5.125, 5.709, 3.26], [0.99, 2.409, 4.314], [0.935, 1.37, 7.32], [9.887, 3.866, 5.114], [4.393, 2.785, 10.945], [2.764, 6.053, 9.272], [5.66, 5.447, 8.15], [7.804, 4.102, 2.905], [1.676, 9.099, 3.062], [5.359, 2.629, 6.731], [1.642, 5.723, 6.656], [5.115, 8.585, 0.027]]}}, "structure_relaxed_by_dft": {"cubic_cell_side_angstrom": 11.496, "positions_angstrom": {"O": [[0.492, 8.632, 4.064], [4.473, 2.305, 0.957], [10.654, 2.707, 1.277], [9.02, 5.491, 10.645], [5.749, 0.517, 2.411], [4.333, 5.956, 8.895], [6.594, 9.076, 11.204], [1.957, 4.708, 9.69], [6.182, 8.552, 7.685], [3.127, 0.304, 1.902], [8.432, 7.874, 9.765], [5.428, 3.905, 7.686], [6.8, 2.234, 6.163], [8.346, 0.385, 1.658], [5.007, 11.456, 11.459], [6.797, 5.188, 0.432], [4.653, 9.113, 1.483], [8.33, 7.379, 0.818], [1.023, 10.325, 2.271], [4.437, 2.873, 5.411], [4.072, 9.081, 10.361], [4.565, 4.389, 10.878], [5.005, 6.978, 11.46], [1.713, 9.479, 11.275], [1.454, 2.607, 8.181], [6.976, 5.731, 8.981], [10.864, 1.106, 7.651], [7.193, 2.7, 2.296], [2.579, 4.452, 6.333], [11.217, 3.411, 4.365], [9.359, 6.191, 8.009], [0.943, 1.249, 3.191], [0.149, 5.231, 7.085], [9.708, 5.418, 5.477], [10.121, 0.817, 11.157], [4.961, 7.333, 3.318], [1.545, 9.259, 6.348], [6.328, 11.16, 6.292], [4.106, 5.22, 4.395], [5.857, 6.262, 6.691], [8.691, 2.058, 8.581], [10.855, 7.675, 6.353], [2.421, 7.23, 10.327], [3.154, 9.444, 3.74], [2.931, 2.396, 10.338], [7.538, 0.419, 10.68], [0.892, 0.922, 0.61], [2.158, 6.597, 7.86], [8.781, 4.935, 1.912], [8.605, 3.543, 4.17], [1.139, 1.692, 5.74], [2.201, 9.188, 8.814], [5.763, 11.094, 8.941], [9.757, 2.984, 6.486], [7.623, 0.707, 4.14], [4.65, 1.333, 7.43], [2.29, 3.313, 3.968], [7.131, 7.931, 5.28], [4.541, 5.217, 1.83], [9.027, 9.9, 11.489], [8.832, 0.661, 6.43], [2.392, 7.838, 2.201], [1.58, 6.729, 5.394], [1.7, 0.018, 7.706], [5.554, 2.052, 10.058], [0.275, 2.639, 10.487], [3.931, 10.289, 7.126], [6.604, 5.107, 3.418]], "P": [[9.463, 1.739, 7.393], [6.429, 7.702, 6.527], [2.527, 8.81, 10.28], [11.175, 1.847, 0.225]], "Si": [[5.175, 11.278, 7.449], [8.137, 8.576, 11.206], [3.344, 3.957, 4.99], [8.762, 0.012, 0.135], [0.724, 8.111, 5.566], [5.224, 5.453, 0.394], [7.251, 1.1, 2.617], [1.639, 3.108, 9.697], [1.518, 0.331, 1.995], [10.354, 6.172, 6.752], [2.364, 10.072, 7.465], [5.995, 0.491, 10.26], [8.306, 5.752, 0.602], [4.566, 0.725, 1.339], [7.361, 0.778, 5.716], [8.465, 6.303, 9.338], [3.89, 8.38, 2.709], [5.111, 5.712, 3.26], [0.985, 2.408, 4.291], [0.939, 1.366, 7.296], [9.854, 3.844, 5.104], [4.39, 2.787, 10.914], [2.752, 6.054, 9.248], [5.642, 5.429, 8.137], [7.783, 4.09, 2.904], [1.66, 9.072, 3.04], [5.334, 2.612, 6.722], [1.633, 5.702, 6.641], [5.106, 8.587, 0.025]]}}, "run_times": ["melt and quench on the learned potential PET-MAD-S 1.6 (with VASP's single points, to correct its pressure), 6 runs (97 to 101 atoms): 4,545 to 5,515 s each on 4 vCPUs (AMD EPYC).", "r²SCAN+rVV10 relaxation in VASP, 6 runs (97 to 101 atoms): 216 to 509 s each on 16 vCPUs (AMD EPYC, Intel Xeon).", "r²SCAN response to a field in VASP, 4 runs (97 to 101 atoms): 629 to 1,829 s each on 16 vCPUs (AMD EPYC, Intel Xeon).", "r²SCAN response to a field in VASP (again, by damped steps, as the Born charges had missed their sum rule), 3 runs (97 to 101 atoms): 1,361 to 2,145 s each on 16 vCPUs (AMD EPYC).", "r²SCAN+rVV10 force constants in VASP, 4 runs (97 to 101 atoms): 433 to 682 s each on 16 vCPUs (AMD EPYC).", "r²SCAN+rVV10 elastic constants in VASP, 6 runs (97 to 101 atoms): 547 to 1,135 s each on 16 vCPUs (AMD EPYC, Intel Xeon).", "HSE06 levels in VASP, 4 runs (97 to 101 atoms): 145 to 204 s each on 16 vCPUs (AMD EPYC).", "r²SCAN optical spectrum in VASP, 4 runs (97 to 101 atoms): 343 to 738 s each on 16 vCPUs (AMD EPYC, Intel Xeon)."]}